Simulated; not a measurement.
{"formula": "Nb2O2(Se2O5)(SeO3)2", "space_group": "Pc", "property": "piezoelectric response", "method": {"name": "r²SCAN, from the Berry phases and stresses of strained cells, the Born charges and the vibrations at Γ, at 0 K", "program": "dft", "known_error": "In our tests of r²SCAN on three crystals like wurtzite, d₃₃ was 2 to 20% from the measured one, and a soft crystal's coefficients, or those whose electrons' and atoms' parts largely cancel, can be much further off."}, "notes": ["The coefficients are the independent ones of one domain, in Voigt's notation, with x along a and y in the plane of a and b. e is for a held strain, and d for a free crystal. Both change sign in the inverted crystal.", "The remaining notes are on the crystal's structure and ground state.", "The gap in r²SCAN is typically 20 to 30% too narrow, by our tests."], "caution": "Some of these results are doubtful; see the notes after them.", "structure": {"cell": {"a": 11.461, "b": 6.724, "c": 7.59, "beta": 108.95}, "sites": [["Nb", "2a", 0, 0.0043, 0], ["Nb", "2a", 0.3496, 0.4932, 0.8893], ["Se", "2a", 0.0126, 0.4442, 0.7393], ["Se", "2a", 0.336, 0.0567, 0.1524], ["Se", "2a", 0.6613, 0.4824, 0.4333], ["Se", "2a", 0.6739, 0.0709, 0.7794], ["O", "2a", 0.0034, 0.0781, 0.2282], ["O", "2a", 0.011, 0.2871, 0.5592], ["O", "2a", 0.168, 0.4784, 0.8323], ["O", "2a", 0.1828, 0.0144, 0.0538], ["O", "2a", 0.3327, 0.2156, 0.3279], ["O", "2a", 0.3552, 0.4212, 0.6647], ["O", "2a", 0.3595, 0.2133, 0.9899], ["O", "2a", 0.5305, 0.4727, 0.5034], ["O", "2a", 0.5879, 0.0995, 0.3288], ["O", "2a", 0.6775, 0.246, 0.964], ["O", "2a", 0.7669, 0.4157, 0.626], ["O", "2a", 0.8205, 0.0212, 0.3891], ["O", "2a", 0.9921, 0.287, 0.9028]], "relaxed_in": "r²SCAN", "starting_structure": "a calculated one from the Materials Project"}, "values": {"largest_longitudinal_e_C_per_m2": 0.61, "largest_longitudinal_d_pC_per_N": null, "largest_shear_d_pC_per_N": null, "size_of_hydrostatic_d_pC_per_N": 5.6, "largest_longitudinal_g_mV_m_per_N": 109, "largest_thickness_coupling_k2_percent": 3.5, "largest_shear_thickness_coupling_k2_percent": null, "largest_clamped_film_e31f_C_per_m2": 0.85, "largest_harvesting_figure_GPa": null, "e_C_per_m2": {"e11": 0.03, "e12": -0.17, "e13": 0.44, "e15": 0.38, "e24": 0.07, "e26": 0.08, "e31": -0.01, "e32": 0.01, "e33": 0.37, "e35": 0.04}, "d_pC_per_N": null, "elastic_constants_GPa": {"C11": 93.9, "C12": 5.4, "C13": 25.5, "C22": 67.4, "C23": 8.6, "C33": 100, "C44": 23.4, "C55": 26.3, "C66": 13.6, "C15": 14.8, "C25": -6.1, "C35": -22.0, "C46": -5.7}}, "ground_state": {"method": "r²SCAN", "program": "dft", "energy_above_hull_meV_per_atom": 0, "magnetic_order": "none"}, "notes_on_the_results": {"notes": ["The longitudinal e is largest in size along (x, y, z) = (0.59, 0.00, 0.81), at +0.61 C/m². Of that, −0.25 comes from the electrons with the atoms held, and +0.86 from the atoms' shifts.", "A plate's most nearly longitudinal thickness vibration has a coupling k² of up to 3.5%, with the plate's normal along (x, y, z) = (0.47, 0.00, 0.88). Along it, the static permittivity with the cell held is 16.1, and the stiffness against stretching is 69 GPa. A shear thickness vibration's k² is too unsure to count as a result, since a small error in the forces would change it by more than a quarter.", "In a film that its substrate holds in the plane, the transverse coefficient e₃₁,f, which is the charge on its faces for a stretch in the plane, is up to 0.85 C/m² in size, with the film's normal along (x, y, z) = (1.00, 0.00, 0.05). With that normal, e₃₁,f is +0.85 C/m² for a stretch along (x, y, z) = (−0.05, 0.00, 1.00), against −0.04 for one across that. Of the +0.85, −0.38 comes from the electrons with the atoms held, and +1.23 from the atoms' shifts. Its square over the permittivity is too unsure to count as a result, since a small error in the forces would change that by more than a quarter.", "The strain coefficients d are too unsure to count one by one, since together they would change by more than a quarter with C₁₁, C₂₂, … C₆₆ each 1 GPa stiffer and the vibrations stiffer by their likely error. Most of that change comes from the vibrations, the lowest of which is at 30 cm⁻¹. So stiffened, the largest longitudinal d would be 12.8 pC/N and the largest shear coefficient would be 27.5 pC/N. A plate's largest voltage coefficient g is less sensitive, and is 109 mV m/N in size, with the field along (x, y, z) = (0.53, 0.00, 0.85). The hydrostatic coefficient, which is the polarisation that an equal pressure on all sides gives, is less sensitive, and is 5.6 pC/N in size.", "Those oversensitive figures came out as follows: the shear k² 9.5%, e₃₁,f²/ε 4.1 GPa, the largest longitudinal d 17.4 pC/N and the largest shear coefficient 38.2 pC/N."]}, "run_times": {"this_property": ["r²SCAN DFPT Γ-point phonons, permittivity and Born charges with their ground state (38 atoms, 24 k-points, further k-points of its own for the field's response): 11 s on one H100 GPU.", "r²SCAN single point with Berry-phase polarisation, 9 runs (38 atoms, 48 k-points): 18 to 32 s each on 16 vCPUs (AMD EPYC), summing to 4.0 min.", "Together these used 64 vCPU-minutes and 11 s of an H100."]}}